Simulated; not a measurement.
{"formula": "TlPuS2", "space_group": "P6_3/mmc", "property": "orbital make-up of the electronic states", "method": {"name": "r²SCAN+rVV10, with Löwdin's projections of the states", "program": "our DFT code", "known_error": "In our tests on 61 crystals, our DFT code and VASP agreed within 0.05 eV on a centre and 1 point on a share nine times in ten, but another choice of orbitals often changes a share by 10 to 60% of itself, and typically moves a centre by 0.1 eV, or by 0.3 for an early metal's d and 0.7 for a metal's p."}, "notes": ["Our DFT code projects the states on free atoms' orbitals, made orthogonal by Löwdin's method, and our own script averages over energy, so counts and shares are approximate.", "A shell's centre is the mean energy of the middle 80% of its filled states, over all its element's atoms, and its marks are the means around their 10% and 90% points. Its count includes its share of the bonds, so a formally empty shell has one too.", "Energies are from the valence-band top, and states are counted down to −12 eV, or −17 for Tl 6s, Tl 6p, Pu 6d and S 3p. A shell may have gaps between its marks, so its centre is a mean and needn't be a level. Weight in a distant band can pull a mark far out, and the centre too.", "In reality the 5f states of Pu are much changed by spin–orbit coupling and by correlation, which are left out, so their figures are only a rough guide.", "The shares of the highest filled and the lowest empty state are means over any states that are degenerate with them. Those within 0.3 eV can differ, since a flatter band nearby can outweigh that state.", "The rest of the states lies in shells that aren't named, such as most elements' outer s, or in no orbital, as between the atoms. Most metals' empty p shells aren't projected on, so their neighbours' counts and shares take in part of that weight.", "The d shell of Pu is wide enough to take in part of the neighbours' states, so its weight in the filled states can be too high.", "These states are calculated without spin–orbit coupling, which would split Tl 6p.", "The remaining notes are on the crystal's structure and ground state.", "A partly filled 5f shell has several states in r²SCAN, and a calculation can end in one that is up to 0.1 eV per atom above the lowest, with another gap and another ranking of the magnetic orders.", "r²SCAN puts the filled 5f levels of plutonium too high and the empty ones too low, so the real gap may be much wider than r²SCAN's.", "r²SCAN+rVV10 can choose the wrong magnetic order, or give one to a crystal that really has none."], "caution": "The crystal's structure or ground state is in some doubt; see the notes after the results.", "structure": {"cell": {"a": 4.104, "c": 14.766}, "sites": [["Tl", "2c", "1/3", "2/3", 0.25], ["Pu", "2a", 0, 0, 0], ["S", "4f", "1/3", "2/3", 0.6008]], "relaxed_in": "r²SCAN+rVV10", "starting_structure": "a calculated one from the Alexandria database"}, "values": {"filled_shells": {"Tl 6s": {"electrons_per_atom": 1.9, "centre_eV": -5.22, "lower_mark_eV": -6.8, "upper_mark_eV": -2.1}, "Tl 6p": {"electrons_per_atom": 0.9, "centre_eV": null, "lower_mark_eV": null, "upper_mark_eV": -2.6}, "Pu 6d": {"electrons_per_atom": 2.0, "centre_eV": null, "lower_mark_eV": null, "upper_mark_eV": -2.3}, "Pu 5f": {"electrons_per_atom": 5.3, "centre_eV": -1.02, "lower_mark_eV": -2.4, "upper_mark_eV": -0.5}, "S 3p": {"electrons_per_atom": 4.5, "centre_eV": -3.25, "lower_mark_eV": -4.8, "upper_mark_eV": -2.1}}, "shares_within_0.3_eV_of_the_valence_band_top_percent": {"Pu 5f": 62, "S 3p": 31, "Pu 6d": 4, "Tl 6p": 1, "the rest": 2}, "shares_within_0.3_eV_of_the_conduction_band_bottom_percent": {"Pu 5f": 89, "Tl 6p": 4, "Pu 6d": 3, "S 3p": 2, "the rest": 1}, "shares_of_the_highest_filled_state_percent": {"Pu 5f": 57, "S 3p": 40, "Tl 6p": 1, "the rest": 2}, "shares_of_the_lowest_empty_state_percent": {"Pu 5f": 81, "Tl 6p": 15, "S 3p": 1, "Pu 6d": 1, "the rest": 1}}, "ground_state": {"method": "r²SCAN+rVV10", "program": "our DFT code", "energy_above_hull_meV_per_atom": 0, "magnetic_order": "antiferromagnetic", "kind_of_order_is_decided_in_this_method": false}, "notes_on_the_results": {"notes": ["Part of Tl 6p lies far down, among the s bands, which pull its lower mark down to −12.9 eV, and can pull its centre too, which comes out at −5.03 eV, so neither is given as a value.", "Part of Pu 6d lies far down, among the s bands, which pull its lower mark down to −13.1 eV, and can pull its centre too, which comes out at −5.37 eV, so neither is given as a value.", "The remaining notes are on the crystal's structure and ground state.", "The ground state's moments on plutonium are the spins alone, without the orbital moments that spin–orbit coupling brings. The real moments on plutonium, and their order, may be quite different, or they may vanish.", "The magnetic order is undecided, since the lowest states are too close to rank with confidence.", "The gap depends on the order: in r²SCAN+rVV10 and on the same k-points, another state, with a net moment of 5.0 μB per formula unit, has a gap that is 0.13 eV narrower.", "A distortion to a lower symmetry strains the crystal by up to 0.7% and shifts atoms by up to 0.02 Å, which is averaged out in the structure that is given."]}, "run_times": {"this_property": ["Our DFT code, r²SCAN+rVV10 single point with density of states (32 atoms, 48 k-points, 224-point k-mesh for the density of states, spin-polarised): 6.6 min on 16 vCPUs (Intel Xeon)."]}}